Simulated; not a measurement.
{"formula": "Pt", "space_group": "Fm-3m", "property": "dilute substitutional solute", "of": {"solute": "In"}, "method": {"name": "r²SCAN supercell, relaxed in a fixed cell and corrected for its strain", "program": "dft", "known_error": "In pure non-magnetic metals, plain r²SCAN missed 22 measured heats of solution by 0.13 eV on average and up to 0.5, 32 changes of volume by 0.6 Å³ and up to 3.8, with transition metals' the worst, and 18 bindings with a vacancy by 0.07 eV and up to 0.2, and all three heats at saturation were 0.3 to 0.7 eV too high."}, "notes": ["One atom of In took the place of one of Pt in a supercell of 48 atoms that repeats every 9.7 Å, and the atoms were relaxed in the fixed cell.", "No site between the atoms was calculated. Each relaxation kept its starting symmetry, so a lower form with less would have been missed. Zero-point motion and the entropy of vibrations are left out.", "The values leave out spin–orbit coupling."], "caution": "The crystal's structure or ground state is in some doubt; see the notes after the results.", "structure": {"cell": {"a": 3.94}, "sites": [["Pt", "4a", 0, 0, 0]], "relaxed_in": "r²SCAN", "starting_structure": "a measured one from the Crystallography Open Database"}, "values": {"replaces": "Pt", "heat_of_solution_from_its_element_eV": -1.6, "heat_of_solution_at_saturation_eV": 0.13, "change_of_volume_Å3_per_solute_atom": 3.4, "strongest_binding_with_a_neighbouring_vacancy_eV": 0.08}, "ground_state": {"method": "r²SCAN", "program": "dft", "energy_above_hull_meV_per_atom": 0, "magnetic_order": "none"}, "notes_on_the_results": {"notes": ["Its heat of solution is −1.60 eV, counted from tetragonal In (space group I4/mmm), so dissolving it gives off heat. At saturation the heat is 0.13 eV, with a chemical potential, counted from the element at 0 K, of −1.73 eV for In, in equilibrium with solid Pt₃In from the Materials Project. The higher that is, the less dissolves.", "Relaxing moves the nearest atoms: 12 Pt by 0.01 Å outwards on average. By the cell's stress and the host's bulk modulus, each atom of In would swell the crystal by 3.4 Å³, or 22% of a mean atom's volume. No moment was put on the solute.", "Its binding energy with a vacancy of Pt at 2.79 Å is 0.08 eV, so they attract. There the In moves 0.14 Å towards the empty site. That is counted from the solute and the vacancy in cells of their own, with every cell corrected for its strain.", "The remaining notes are on the crystal's structure and ground state.", "Learned potentials relaxed some other structures of this formula and put them higher, and DFT didn't calculate them, so one may still be lower."]}, "run_times": {"this_property": ["Choice of a supercell: 4 s on 16 vCPUs (AMD EPYC).", "r²SCAN single point, 3 runs (1 atom, 10,080 k-points): 39 to 46 s each on 4 vCPUs (AMD EPYC), summing to 2.1 min.", "r²SCAN single point, 6 runs: from 70 s (47 atoms, 3×3×3 k-mesh, spin-polarised) to 5.2 min (47 atoms, 210 k-points) on 16 vCPUs (AMD EPYC), summing to 16 min.", "r²SCAN relaxation in a fixed cell, 6 runs (3×3×3 k-mesh): from 29 s to 89 s (both of those: 48 atoms, 4 steps) on 16 vCPUs, summing to 5.7 min.", "Together these used 6.0 vCPU-hours.", "Its runs, timed or not, include those on the perfect crystal, but not any shared ones behind its elements' energies and its competing phases."]}}